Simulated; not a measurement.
{"formula": "Sc3Nb2C4", "space_group": "C2/m", "property": "orbital make-up of the electronic states", "method": {"name": "r²SCAN, with Löwdin's projections of the states", "program": "our DFT code", "known_error": "In our tests on 61 crystals, our DFT code and VASP agreed within 0.05 eV on a centre and 1 point on a share nine times in ten, but another choice of orbitals often changes a share by 10 to 60% of itself, and typically moves a centre by 0.1 eV, or by 0.3 for an early metal's d and 0.7 for a metal's p."}, "notes": ["Our DFT code projects the states on free atoms' orbitals, made orthogonal by Löwdin's method, and our own script averages over energy, so counts and shares are approximate.", "A shell's centre is the mean energy of the middle 80% of its filled states, over all its element's atoms, and its marks are the means around their 10% and 90% points. Its count includes its share of the bonds, so a formally empty shell has one too.", "Energies are from the Fermi level, and states are counted down to −17 eV. A shell may have gaps between its marks, so its centre is a mean and needn't be a level. Weight in a distant band can pull a mark far out, and the centre too.", "Densities of states are of both spins, and are converged to about 5%, except beside narrow peaks and in dips. Those at the Fermi level are averaged over about 0.1 eV, so beside a steep edge they take in its tail.", "The rest of the states lies in shells that aren't named, such as most elements' outer s, or in no orbital, as between the atoms. Most metals' empty p shells aren't projected on, so their neighbours' counts and shares take in part of that weight.", "The d shell of Sc is wide enough to take in part of the neighbours' states, so its weight in the filled states and at the Fermi level can be too high."], "structure": {"cell": {"a": 10.812, "b": 3.289, "c": 8.018, "beta": 120.92}, "sites": [["Sc", "2a", 0, 0, 0], ["Sc", "4i", 0.1965, 0, 0.8039], ["Nb", "4i", 0.3915, 0, 0.62], ["C", "4i", 0.1995, 0, 0.3131], ["C", "4i", 0.4083, 0, 0.118]], "relaxed_in": "r²SCAN", "starting_structure": "a calculated one from the Alexandria database"}, "values": {"filled_shells": {"Sc 3d": {"electrons_per_atom": 1.7, "centre_eV": null, "lower_mark_eV": null, "upper_mark_eV": -0.5}, "Nb 4d": {"electrons_per_atom": 3.9, "centre_eV": null, "lower_mark_eV": null, "upper_mark_eV": -0.7}, "C 2p": {"electrons_per_atom": 3.3, "centre_eV": -2.73, "lower_mark_eV": -4.4, "upper_mark_eV": -1.2}}, "states_at_the_fermi_level_per_eV_per_atom": 0.38, "mean_states_per_eV_per_atom_in_ranges_from_the_fermi_level": {"−1.5 to 0 eV": 0.4, "−0.3 to 0 eV": 0.33, "0 to 0.3 eV": 0.44, "0 to 1.5 eV": 0.37}, "shares_at_the_fermi_level_percent": {"Nb 4d": 42, "Sc 3d": 37, "C 2p": 14, "the rest": 7}, "states_at_the_fermi_level_per_eV_per_atom_of_its_element": {"Sc 3d": 0.42, "Nb 4d": 0.72, "C 2p": 0.12}}, "ground_state": {"method": "r²SCAN", "program": "our DFT code", "energy_above_hull_meV_per_atom": 83, "magnetic_order": "none"}, "notes_on_the_results": {"notes": ["Part of Sc 3d lies far down, among the s bands, which pull its lower mark down to −8.2 eV, and can pull its centre too, which comes out at −2.49 eV, so neither is given as a value.", "Part of Nb 4d lies far down, among the s bands, which pull its lower mark down to −8.2 eV, and can pull its centre too, which comes out at −3.17 eV, so neither is given as a value.", "Within 1.5 eV of the Fermi level the density of states, per eV and atom and averaged over about 0.1 eV, is highest (0.66) at the lower end of that range. Within 1.5 eV of the Fermi level it is lowest (0.27) at +0.60 eV."]}, "run_times": {"this_property": ["Our DFT code, r²SCAN single point with density of states (9 atoms, 12×12×12 k-mesh, 22×22×22 k-mesh for the density of states): 79 s on 16 vCPUs (AMD EPYC)."]}}